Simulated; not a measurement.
{"material": "amorphous Ti₀.₆Ca₀.₄O₁.₁₆N₀.₂₉ on GaN", "family": "amorphous insulators on GaN and silicon carbide", "design": {"channel": "GaN", "host": "Ti", "guest": "Ca", "share": 0.4, "nitrogen": 0.2}, "what": "one cell of amorphous Ti₀.₆Ca₀.₄O₁.₁₆N₀.₂₉", "formula": "Ca18Ti27N14O51", "method": "Quenched from the melt with the learned potential PET-MAD, which also gave the vibrations, and relaxed with its cell in r²SCAN (our DFT code). The gap with vibrations is from one snapshot, so its difference from the gap at rest is noisy. A gap is at Γ. It passes over one filled level for every 20 anions, and up to as many empty ones that are spread over fewer than ten atoms. The optical permittivity is from r²SCAN in VASP.", "check_against_measurements": {"summary": "Barriers for holes were compared with 18 photoemission values from three groups, mostly of simple oxides on GaN. A change of insulator within one group's values was 0.63 eV off, against 1.03 eV for predicting no change, but among the metal oxides alone it was hardly better than predicting no change. Barriers for electrons failed the same check (1.6 eV off, no better than no change), and oxynitrides, the interface's own dipole and the other properties are unchecked.", "properties": {"barrier for holes": {"bar": "missed, with an error in a change of 0.63 eV, where 0.5 was allowed and predicting no change gives 1.03", "least_change_taken_as_resolved": "0.65 eV"}}, "failed": {"barrier for electrons": "an error in a change of 1.63 eV, against a bar of 0.50 and 1.60 for predicting no change"}}, "known_limit": "Against 12 measured cases on GaN and SiC, ten of this method's conduction edges were within about 0.8 eV, as often high as low. MgO's was about 3 eV too low, and that of an oxide of Al and Ti 1.5 eV too high. So a change in the barrier for electrons between insulators was no better than predicting none.", "caveats": ["By our own rule, a cell is partly crystallised if its cations' strongest Bragg peak is over half a perfect crystal's. Glassy ones have 0.15 to 0.4 of it, and some lie between.", "The hybrid's gaps of these glasses can miss those of real films by about 2 eV either way. Silica's is 9.9 eV against a measured 8.9 (Afanas'ev and Stesmans, 2000), and MgO's barriers on GaN are 2.3 eV for holes and 0.1 for electrons, against a measured 1.2 and 2.8 (Supardan and colleagues, 2019)."], "quench_ps": 14.1, "partly_crystallised": false, "density_g_cm3": 3.334, "optical_permittivity_zz": 4.509, "gap_ev": {"r2scan": 2.705, "hse06": 3.674, "dielectric_dependent_pbe0": 4.19, "dielectric_dependent_pbe0_with_vibrations": 3.928}, "cations": {"Ca": {"anions_around": 6.389, "median_bond_angstrom": 2.421}, "Ti": {"anions_around": 4.815, "median_bond_angstrom": 1.91}}, "largest_force_left_ev_angstrom": 0.053, "structure_from_learned_potential": {"lattice_angstrom": [[11.491, 0.0, 0.0], [0.0, 11.491, 0.0], [0.0, 0.0, 11.491]], "sites_fractional": [["Ti", 0.5266, 0.1994, 0.5927], ["O", 0.5194, 0.5654, 0.9551], ["O", 0.8683, 0.9765, 0.4743], ["Ti", 0.713, 0.7074, 0.3999], ["Ca", 0.7871, 0.1517, 0.5011], ["Ti", 0.9767, 0.6456, 0.428], ["O", 0.0677, 0.3563, 0.6781], ["Ti", 0.2046, 0.7469, 0.9211], ["Ca", 0.0295, 0.2404, 0.2532], ["O", 0.5881, 0.1418, 0.4595], ["Ca", 0.33, 0.714, 0.6628], ["O", 0.0798, 0.7177, 0.0248], ["Ti", 0.1499, 0.5046, 0.5899], ["Ca", 0.7283, 0.6026, 0.9346], ["Ca", 0.1487, 0.4443, 0.8522], ["Ca", 0.4555, 0.9405, 0.4757], ["O", 0.7073, 0.5536, 0.7292], ["Ti", 0.8306, 0.87, 0.5891], ["Ca", 0.8964, 0.4691, 0.7054], ["O", 0.4822, 0.6119, 0.7304], ["O", 0.4637, 0.4522, 0.412], ["O", 0.4371, 0.3685, 0.143], ["N", 0.3726, 0.2384, 0.5685], ["Ti", 0.8846, 0.3195, 0.9735], ["O", 0.1258, 0.958, 0.0663], ["O", 0.9816, 0.4444, 0.9685], ["Ca", 0.3732, 0.1349, 0.8571], ["O", 0.6905, 0.5137, 0.1154], ["O", 0.133, 0.0995, 0.5617], ["N", 0.5748, 0.7064, 0.2959], ["O", 0.5358, 0.1447, 0.0283], ["O", 0.7078, 0.3648, 0.3435], ["N", 0.5489, 0.3747, 0.6011], ["Ti", 0.6515, 0.3918, 0.739], ["Ti", 0.6106, 0.865, 0.2223], ["Ti", 0.7746, 0.4127, 0.2017], ["O", 0.3224, 0.3662, 0.9142], ["O", 0.3928, 0.747, 0.475], ["N", 0.715, 0.0119, 0.8948], ["O", 0.1741, 0.1087, 0.8488], ["Ca", 0.6167, 0.1455, 0.2538], ["O", 0.6018, 0.5964, 0.5002], ["O", 0.0634, 0.6615, 0.3002], ["N", 0.6681, 0.7795, 0.8121], ["Ti", 0.4635, 0.635, 0.3921], ["Ti", 0.0601, 0.7277, 0.675], ["Ti", 0.3056, 0.3167, 0.0654], ["O", 0.8771, 0.1888, 0.8825], ["Ti", 0.034, 0.2258, 0.5899], ["O", 0.85, 0.766, 0.9714], ["Ca", 0.3035, 0.3993, 0.304], ["O", 0.2105, 0.2027, 0.3322], ["O", 0.2914, 0.4723, 0.6869], ["Ca", 0.8448, 0.08, 0.0578], ["N", 0.8275, 0.5949, 0.3831], ["O", 0.9667, 0.7744, 0.5248], ["Ti", 0.8097, 0.864, 0.8533], ["N", 0.1606, 0.6605, 0.5528], ["O", 0.7692, 0.3922, 0.8668], ["N", 0.2774, 0.1547, 0.0591], ["O", 0.5076, 0.9642, 0.2853], ["N", 0.1667, 0.8089, 0.7653], ["O", 0.9186, 0.8263, 0.7289], ["Ca", 0.5949, 0.3383, 0.0094], ["N", 0.7121, 0.7711, 0.5557], ["O", 0.5506, 0.8376, 0.0758], ["O", 0.8172, 0.1111, 0.2903], ["O", 0.0125, 0.2022, 0.0576], ["O", 0.9923, 0.501, 0.5119], ["Ti", 0.1733, 0.0721, 0.403], ["Ti", 0.992, 0.8574, 0.0381], ["Ti", 0.6232, 0.6922, 0.6801], ["Ti", 0.5925, 0.001, 0.0024], ["N", 0.291, 0.6141, 0.8834], ["O", 0.6851, 0.2259, 0.7023], ["Ca", 0.0644, 0.9938, 0.7443], ["Ti", 0.7837, 0.1202, 0.7713], ["O", 0.7729, 0.4035, 0.555], ["Ca", 0.0538, 0.5441, 0.1363], ["O", 0.0403, 0.0347, 0.3235], ["Ca", 0.3179, 0.9663, 0.1497], ["O", 0.9505, 0.959, 0.9189], ["O", 0.0493, 0.5817, 0.7382], ["O", 0.1894, 0.3961, 0.1403], ["Ca", 0.4715, 0.7613, 0.9159], ["Ti", 0.4105, 0.5135, 0.8458], ["O", 0.3491, 0.6082, 0.2833], ["Ca", 0.2236, 0.749, 0.3711], ["O", 0.9281, 0.42, 0.2568], ["N", 0.9552, 0.2717, 0.4558], ["Ti", 0.3766, 0.3925, 0.5646], ["O", 0.5299, 0.3706, 0.8279], ["O", 0.2734, 0.951, 0.3702], ["O", 0.5035, 0.8358, 0.6621], ["O", 0.2326, 0.4294, 0.4781], ["Ti", 0.6218, 0.4411, 0.4742], ["O", 0.9169, 0.9124, 0.1621], ["O", 0.9205, 0.1437, 0.6662], ["O", 0.3094, 0.825, 0.0045], ["Ti", 0.1341, 0.1069, 0.0016], ["Ti", 0.5863, 0.9434, 0.7479], ["Ca", 0.4976, 0.5737, 0.146], ["N", 0.7786, 0.2901, 0.0982], ["O", 0.7547, 0.8486, 0.3167], ["O", 0.4841, 0.9575, 0.8814], ["Ti", 0.8798, 0.4112, 0.4296], ["O", 0.6835, 0.9972, 0.1417], ["N", 0.744, 0.9838, 0.681], ["O", 0.4997, 0.0715, 0.6887], ["Ti", 0.8845, 0.9758, 0.3136]]}, "structure_after_r2scan": {"lattice_angstrom": [[11.567, -0.068, 0.491], [-0.068, 10.965, 0.001], [0.491, 0.001, 11.903]], "sites_fractional": [["Ti", 0.5031, 0.1665, 0.5831], ["O", 0.5086, 0.5595, 0.9634], ["O", 0.8628, 0.9687, 0.4554], ["Ti", 0.7138, 0.7095, 0.3966], ["Ca", 0.7838, 0.1515, 0.4933], ["Ti", 0.9733, 0.6506, 0.4453], ["O", 0.0481, 0.3481, 0.6913], ["Ti", 0.2192, 0.7589, 0.9446], ["Ca", 0.0308, 0.2352, 0.2441], ["O", 0.5776, 0.1056, 0.4522], ["Ca", 0.3409, 0.7057, 0.6816], ["O", 0.0851, 0.7043, 0.0257], ["Ti", 0.1352, 0.4994, 0.625], ["Ca", 0.719, 0.6367, 0.9751], ["Ca", 0.1236, 0.3561, 0.8629], ["Ca", 0.462, 0.9311, 0.4151], ["O", 0.7152, 0.5378, 0.6809], ["Ti", 0.8377, 0.8804, 0.5844], ["Ca", 0.8769, 0.4518, 0.7242], ["O", 0.5046, 0.5645, 0.7267], ["O", 0.4199, 0.4464, 0.4394], ["O", 0.4069, 0.3957, 0.151], ["N", 0.3511, 0.195, 0.574], ["Ti", 0.8532, 0.3589, 0.9733], ["O", 0.1589, 0.9276, 0.0145], ["O", 0.9823, 0.4436, 0.9923], ["Ca", 0.4048, 0.1681, 0.8751], ["O", 0.6955, 0.5298, 0.1376], ["O", 0.1325, 0.0913, 0.5429], ["N", 0.5608, 0.7336, 0.3102], ["O", 0.5512, 0.1701, 0.0223], ["O", 0.6138, 0.3457, 0.2995], ["N", 0.5308, 0.3407, 0.5916], ["Ti", 0.6064, 0.4085, 0.7147], ["Ti", 0.624, 0.8536, 0.1993], ["Ti", 0.7486, 0.406, 0.212], ["O", 0.3027, 0.3818, 0.9391], ["O", 0.3956, 0.7504, 0.4952], ["N", 0.7332, 0.0285, 0.875], ["O", 0.1902, 0.1498, 0.8497], ["Ca", 0.624, 0.1453, 0.2405], ["O", 0.6061, 0.5718, 0.4569], ["O", 0.0828, 0.6336, 0.3306], ["N", 0.7004, 0.7758, 0.8042], ["Ti", 0.4579, 0.6365, 0.4025], ["Ti", 0.0684, 0.7356, 0.6947], ["Ti", 0.2879, 0.326, 0.088], ["O", 0.8843, 0.2326, 0.8744], ["Ti", 0.0556, 0.2406, 0.5672], ["O", 0.8656, 0.7726, 0.9623], ["Ca", 0.266, 0.4201, 0.3269], ["O", 0.213, 0.2045, 0.3243], ["O", 0.2757, 0.4484, 0.6972], ["Ca", 0.8634, 0.0964, 0.0443], ["N", 0.8399, 0.6099, 0.3757], ["O", 0.989, 0.7893, 0.5304], ["Ti", 0.8295, 0.8761, 0.8483], ["N", 0.1731, 0.6564, 0.5832], ["O", 0.7555, 0.4503, 0.8991], ["N", 0.2874, 0.1527, 0.0622], ["O", 0.5066, 0.9663, 0.2314], ["N", 0.1677, 0.8126, 0.7866], ["O", 0.9325, 0.8586, 0.7206], ["Ca", 0.5819, 0.3742, 0.0203], ["N", 0.7224, 0.7671, 0.5496], ["O", 0.5931, 0.7778, 0.0704], ["O", 0.8258, 0.1149, 0.2795], ["O", 0.0373, 0.1823, 0.0606], ["O", 0.9722, 0.5067, 0.5317], ["Ti", 0.1716, 0.0661, 0.3889], ["Ti", 0.9986, 0.8538, 0.018], ["Ti", 0.6409, 0.6917, 0.684], ["Ti", 0.6128, 0.0273, 0.993], ["N", 0.3147, 0.6405, 0.871], ["O", 0.7326, 0.2822, 0.7044], ["Ca", 0.0891, 0.0183, 0.7428], ["Ti", 0.8073, 0.1502, 0.7554], ["O", 0.7443, 0.3639, 0.4677], ["Ca", 0.0352, 0.5454, 0.153], ["O", 0.0459, 0.0246, 0.3107], ["Ca", 0.326, 0.9596, 0.1502], ["O", 0.9659, 0.9732, 0.9124], ["O", 0.0334, 0.5798, 0.7469], ["O", 0.1635, 0.3936, 0.1705], ["Ca", 0.485, 0.7624, 0.9129], ["Ti", 0.4048, 0.5063, 0.8619], ["O", 0.3409, 0.6191, 0.3087], ["Ca", 0.2176, 0.7512, 0.4066], ["O", 0.9043, 0.4054, 0.263], ["N", 0.9661, 0.2713, 0.4511], ["Ti", 0.3456, 0.3597, 0.5722], ["O", 0.5174, 0.3502, 0.8351], ["O", 0.2782, 0.9449, 0.3528], ["O", 0.5173, 0.8187, 0.7048], ["O", 0.1916, 0.3775, 0.513], ["Ti", 0.5864, 0.4082, 0.4451], ["O", 0.9368, 0.9175, 0.145], ["O", 0.9411, 0.1412, 0.6622], ["O", 0.3354, 0.7819, 0.0495], ["Ti", 0.1569, 0.0987, 0.9956], ["Ti", 0.6068, 0.954, 0.7545], ["Ca", 0.4455, 0.6285, 0.1408], ["N", 0.7626, 0.291, 0.1011], ["O", 0.7569, 0.8493, 0.2956], ["O", 0.5032, 0.9628, 0.9043], ["Ti", 0.8888, 0.4145, 0.4228], ["O", 0.6994, 0.996, 0.1154], ["N", 0.7427, 0.0081, 0.6614], ["O", 0.5135, 0.0848, 0.7174], ["Ti", 0.8884, 0.9724, 0.2976]]}, "run_times": ["r²SCAN and HSE06 on the channel's crystal in our DFT code (4 atoms): 11 s on 16 vCPUs (Intel Xeon).", "melt, quench and vibrations of the glass with PET-MAD, 6 runs (110 atoms): 2,108 to 2,234 s each on 4 vCPUs (AMD EPYC).", "r²SCAN relaxation of the glass in our DFT code, 6 runs (110 atoms): 172 to 1,082 s each on 16 vCPUs (AMD EPYC, Intel Xeon).", "levels of the glass in our DFT code, once with HSE06 and twice with dielectric-dependent PBE0, 6 runs (110 atoms): 370 to 773 s each on 16 vCPUs (AMD EPYC, Intel Xeon).", "melt and quench of the insulator on the channel with PET-MAD, 10 runs (291 atoms): 683 to 1,849 s each on 16 vCPUs (AMD EPYC, Intel Xeon).", "r²SCAN relaxation of the stack in our DFT code, 10 runs (381 atoms): 472 to 1,217 s each on 16 vCPUs (AMD EPYC, Intel Xeon)."]}